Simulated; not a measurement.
{"formula": "CaHfV2O8", "space_group": "I-4m2", "property": "relaxed structure and formation energy", "method": {"name": "r²SCAN", "program": "dft", "known_error": "On oxides and halides in our tests, it missed measured formation enthalpies by 0.07 eV per atom and volumes by 1% on average. Its competing phases and elements may have used one too. Put on one zero, their energies agreed within 0.13 meV per atom in nine of ten, but about one magnetic run in fifty ended in another state."}, "notes": ["A learned potential took the relaxation's first steps, and DFT finished it. No distortion of lower symmetry was looked for, except any that an order of spins or orbitals brings, so the crystal may be unstable against one.", "The values with spin–orbit coupling rest on a further run, with no atom moved. All the others leave it out.", "The hull is built from a list of measured and predicted phases of these elements, in the same method. Most of those were relaxed by a learned potential and then loosely by DFT, which in a few left the potential's cell as it was.", "In our tests the cohesive energies of 22 transition metals missed by 0.4 eV per atom on average, and a compound carries its elements' errors in proportion.", "A label such as V1 counts that element's sites, in the structure's order.", "The formation energy is relative to fcc Ca, hcp Hf, bcc V and O₂ molecules.", "Our list of phases has no other structure of this formula, so none was compared.", "In our tests on thirteen oxides of pentavalent V, the gap in r²SCAN was from 13% narrower than the measured one to 30% wider, and more often wider."], "structure": {"cell": {"a": 6.985, "c": 6.128}, "sites": [["Ca", "2a", 0, 0, 0], ["Hf", "2c", 0, 0.5, 0.25], ["V", "2b", 0, 0, 0.5], ["V", "2d", 0, 0.5, 0.75], ["O", "8i", 0.1978, 0, 0.6646], ["O", "8i", 0.3219, 0, 0.06]], "relaxed_in": "r²SCAN", "before_relaxation": {"source": "a calculated one from the Alexandria database", "space_group": "I-4m2", "cell": {"a": 7.067, "c": 6.203}, "sites": [["Ca", "2a", 0, 0, 0], ["Hf", "2c", 0, 0.5, 0.25], ["V", "2b", 0, 0, 0.5], ["V", "2d", 0, 0.5, 0.75], ["O", "8i", 0.1995, 0, 0.6656], ["O", "8i", 0.3219, 0, 0.0571]]}}, "values": {"formation_energy_eV_per_atom": -3.068, "energy_above_hull_meV_per_atom": 5, "cohesive_energy_eV_per_atom": 6.44, "band_gap_eV": 2.98, "gap_is_direct": true, "least_direct_gap_eV": 2.98, "density_g_per_cm3": 4.98, "volume_Å3_per_atom": 12.46, "magnetic_order": "none", "formation_energy_with_spin_orbit_eV_per_atom": -3.066, "band_gap_with_spin_orbit_eV": 2.98, "least_direct_gap_with_spin_orbit_eV": 2.98, "dimensions_of_bonding": 3, "is_polar": false, "nearest_neighbours_Å": {"V–O": 1.7, "Hf–O": 2.17, "Ca–O": 2.28}, "neighbours": {"Ca": "8 O (4 at 2.28 and 4 at 2.48 Å)", "Hf": "8 O (4 at 2.17 and 4 at 2.27 Å) [HfO₈ triangular dodecahedron]", "V1": "4 O at 1.71 Å [VO₄ tetrahedron]", "V2": "4 O at 1.70 Å [VO₄ tetrahedron, angles 94 to 118°]", "O1": "1 V at 1.71 Å, 1 Hf at 2.17 Å (V–O–Hf 158°) and 1 Ca at 2.48 Å", "O2": "1 V at 1.70 Å, 1 Hf at 2.27 Å and 1 Ca at 2.28 Å"}, "shortest_distances_of_other_pairs_Å": {"Ca–V": 3.06, "Hf–V": 3.06, "Ca–Hf": 3.81, "V–V": 3.81}, "lowest_mixture_of_other_formulas": [{"formula": "Ca2V2O7", "space_group": "P-1", "share_of_atoms": 0.458, "formation_energy_eV_per_atom": -3.016, "structure_is_from": "the Materials Project"}, {"formula": "HfV2O7", "space_group": "Pa-3", "share_of_atoms": 0.417, "formation_energy_eV_per_atom": -2.916, "structure_is_from": "the Materials Project"}, {"formula": "HfO2", "space_group": "P2_1/c", "share_of_atoms": 0.125, "formation_energy_eV_per_atom": -3.802, "structure_is_from": "the Materials Project"}], "energy_above_that_mixture_meV_per_atom": 5}, "notes_on_the_results": {"notes": ["Through its 8 O, Ca shares edges with 4 Hf and 2 V, and corners with 4 V. Through its 8 O, Hf shares edges with 4 Ca and 2 V, and corners with 4 V. Through its 4 O, V1 shares edges with 2 Ca, and corners with 4 Hf. Through its 4 O, V2 shares edges with 2 Hf, and corners with 4 Ca.", "No moments survive from a start with parallel spins.", "The band gap is direct, at Γ."]}, "run_times": {"relaxation_and_ground_state": ["The learned potential PET-OMat, first guess at the structure, which DFT may not use (12 atoms): 7 s on 4 vCPUs (Intel Xeon).", "r²SCAN single point, 3 runs (12 atoms): from 7 s (45 k-points) to 15 s (256 k-points) on 4 vCPUs (AMD EPYC), summing to 33 s.", "r²SCAN relaxation (12 atoms, 4×4×4 k-mesh, 7 steps): 13 s on 4 vCPUs (AMD EPYC).", "r²SCAN single point with band energies, 2 runs (12 atoms, 4×4×4 k-mesh): 10 s (bands at 9 k-points) and 17 s (bands at 60 k-points) on 4 vCPUs (AMD EPYC).", "r²SCAN+SOC single point with band energies (12 atoms, 45 k-points, bands at 10 k-points): 27 s on 4 vCPUs (AMD EPYC).", "Together these used 7.1 vCPU-minutes."]}}